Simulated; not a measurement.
{"formula": "C13H15ClINO2", "space_group": "P-1", "property": "electric field gradients and quadrupole couplings", "method": {"name": "r²SCAN+rVV10", "program": "dft", "known_error": "In our tests on 74 crystals, 83 quadrupole couplings of various elements lay typically 10% from the measured ones, and within 25% four times in five, though small ones can be far off."}, "notes": ["The gradients are for atoms at rest. Vzz is the tensor's principal value of largest size. A coupling is the size of eQVzz/h, for the isotope's tabulated quadrupole moment Q (Stone, IAEA, INDC(NDS)-0833, 2021). A site's number counts its element's sites in the structure's order.", "Spin–orbit coupling is left out, which can move the gradients at and beside I. In our tests it moved some heavy elements' by next to nothing, and Bi's in Bi₂Se₃ by over half.", "Our tests had no ²H, and no ¹⁴N in a molecule. Where water or a CH₃, NH₃ or NH₄ group turns, a measured coupling is an average, and can be far smaller."], "caution": "The crystal's structure or ground state is in some doubt; see the notes after the results.", "structure": {"cell": {"a": 7.879, "b": 9.724, "c": 9.831, "alpha": 98.51, "beta": 98, "gamma": 108.89}, "sites": [["C", "2i", 0.0162, 0.3615, 0.3136], ["C", "2i", 0.0123, 0.5439, 0.7759], ["C", "2i", 0.1005, 0.7884, 0.7238], ["C", "2i", 0.1488, 0.6001, 0.8933], ["C", "2i", 0.1552, 0.4094, 0.4395], ["C", "2i", 0.2364, 0.8379, 0.842], ["C", "2i", 0.273, 0.5502, 0.4886], ["C", "2i", 0.329, 0.2917, 0.1332], ["C", "2i", 0.3463, 0.1951, 0.2209], ["C", "2i", 0.4105, 0.6004, 0.6167], ["C", "2i", 0.435, 0.5045, 0.7053], ["C", "2i", 0.4368, 0.4421, 0.1705], ["C", "2i", 0.4767, 0.2494, 0.3447], ["H", "2i", 0.0686, 0.5735, 0.2469], ["H", "2i", 0.0858, 0.8657, 0.6583], ["H", "2i", 0.1609, 0.3229, 0.4962], ["H", "2i", 0.126, 0.1274, 0.6248], ["H", "2i", 0.1754, 0.5326, 0.9658], ["H", "2i", 0.2245, 0.0516, 0.5282], ["H", "2i", 0.2656, 0.6366, 0.4317], ["H", "2i", 0.26, 0.0787, 0.1944], ["H", "2i", 0.3312, 0.9514, 0.8726], ["H", "2i", 0.3533, 0.7824, 0.0187], ["H", "2i", 0.3538, 0.3871, 0.6775], ["H", "2i", 0.3687, 0.8509, 0.2478], ["H", "2i", 0.4225, 0.5183, 0.1034], ["H", "2i", 0.4336, 0.1541, 0.7454], ["H", "2i", 0.4926, 0.1738, 0.4123], ["O", "2i", 0.2471, 0.1301, 0.6106], ["O", "2i", 0.4553, 0.8377, 0.1894], ["N", "2i", 0.2584, 0.7438, 0.9242], ["I", "2i", 0.1395, 0.2127, 0.9414], ["Cl", "2i", 0.1515, 0.8643, 0.3603]], "relaxed_in": "r²SCAN+rVV10", "starting_structure": "a measured one from the Crystallography Open Database"}, "values": {"sites": {"C1": {"Vzz_1e21_V_per_m2": 4.11, "asymmetry": 0.04}, "C2": {"Vzz_1e21_V_per_m2": 2.78, "asymmetry": 0.21}, "C3": {"Vzz_1e21_V_per_m2": 2.83, "asymmetry": 0.14}, "C4": {"Vzz_1e21_V_per_m2": -3.16, "asymmetry": 0.74}, "C5": {"Vzz_1e21_V_per_m2": 2.37, "asymmetry": 0.61}, "C6": {"Vzz_1e21_V_per_m2": -3.37, "asymmetry": 0.78}, "C7": {"Vzz_1e21_V_per_m2": 3.78, "asymmetry": 0.3}, "C8": {"Vzz_1e21_V_per_m2": -3.09, "asymmetry": 0.08}, "C9": {"Vzz_1e21_V_per_m2": 2.77, "asymmetry": 0.22}, "C10": {"Vzz_1e21_V_per_m2": 2.67, "asymmetry": 0.26}, "C11": {"Vzz_1e21_V_per_m2": 3.34, "asymmetry": 0.08}, "C12": {"Vzz_1e21_V_per_m2": 2.52, "asymmetry": 0.25}, "C13": {"Vzz_1e21_V_per_m2": 3.26, "asymmetry": 0.08}, "H1": {"Vzz_1e21_V_per_m2": 2.76, "asymmetry": 0.08, "isotope": "2H", "quadrupole_coupling_size_MHz": 0.19, "highest_NQR_line_MHz": 0.147}, "H2": {"Vzz_1e21_V_per_m2": 2.84, "asymmetry": 0.07, "isotope": "2H", "quadrupole_coupling_size_MHz": 0.196, "highest_NQR_line_MHz": 0.151}, "H3": {"Vzz_1e21_V_per_m2": 2.78, "asymmetry": 0.11, "isotope": "2H", "quadrupole_coupling_size_MHz": 0.192, "highest_NQR_line_MHz": 0.149}, "H4": {"Vzz_1e21_V_per_m2": 3.74, "asymmetry": 0.12, "isotope": "2H", "quadrupole_coupling_size_MHz": 0.258, "highest_NQR_line_MHz": 0.201}, "H5": {"Vzz_1e21_V_per_m2": 2.82, "asymmetry": 0.08, "isotope": "2H", "quadrupole_coupling_size_MHz": 0.195, "highest_NQR_line_MHz": 0.15}, "H6": {"Vzz_1e21_V_per_m2": 3.55, "asymmetry": 0.13, "isotope": "2H", "quadrupole_coupling_size_MHz": 0.245, "highest_NQR_line_MHz": 0.192}, "H7": {"Vzz_1e21_V_per_m2": 2.71, "asymmetry": 0.08, "isotope": "2H", "quadrupole_coupling_size_MHz": 0.187, "highest_NQR_line_MHz": 0.144}, "H8": {"Vzz_1e21_V_per_m2": 2.82, "asymmetry": 0.06, "isotope": "2H", "quadrupole_coupling_size_MHz": 0.195, "highest_NQR_line_MHz": 0.149}, "H9": {"Vzz_1e21_V_per_m2": 2.74, "asymmetry": 0.09, "isotope": "2H", "quadrupole_coupling_size_MHz": 0.19, "highest_NQR_line_MHz": 0.147}, "H10": {"Vzz_1e21_V_per_m2": 2.3, "asymmetry": 0.17, "isotope": "2H", "quadrupole_coupling_size_MHz": 0.159, "highest_NQR_line_MHz": 0.126}, "H11": {"Vzz_1e21_V_per_m2": 2.77, "asymmetry": 0.07, "isotope": "2H", "quadrupole_coupling_size_MHz": 0.191, "highest_NQR_line_MHz": 0.147}, "H12": {"Vzz_1e21_V_per_m2": 3.65, "asymmetry": 0.13, "isotope": "2H", "quadrupole_coupling_size_MHz": 0.252, "highest_NQR_line_MHz": 0.198}, "H13": {"Vzz_1e21_V_per_m2": 2.9, "asymmetry": 0.07, "isotope": "2H", "quadrupole_coupling_size_MHz": 0.2, "highest_NQR_line_MHz": 0.154}, "H14": {"Vzz_1e21_V_per_m2": 3.29, "asymmetry": 0.14, "isotope": "2H", "quadrupole_coupling_size_MHz": 0.227, "highest_NQR_line_MHz": 0.178}, "H15": {"Vzz_1e21_V_per_m2": 2.82, "asymmetry": 0.06, "isotope": "2H", "quadrupole_coupling_size_MHz": 0.195, "highest_NQR_line_MHz": 0.149}, "O1": {"Vzz_1e21_V_per_m2": -14.2, "asymmetry": 0.78, "isotope": "17O", "quadrupole_coupling_size_MHz": 8.76, "highest_NQR_line_MHz": 2.4}, "O2": {"Vzz_1e21_V_per_m2": -13.9, "asymmetry": 0.73, "isotope": "17O", "quadrupole_coupling_size_MHz": 8.62, "highest_NQR_line_MHz": 2.38}, "N": {"Vzz_1e21_V_per_m2": 2.5, "asymmetry": 0.41, "isotope": "14N", "quadrupole_coupling_size_MHz": 1.24, "highest_NQR_line_MHz": 1.05}, "I": {"Vzz_1e21_V_per_m2": 108, "asymmetry": 0.09, "isotope": "127I", "quadrupole_coupling_size_MHz": 1800, "highest_NQR_line_MHz": 539}, "Cl": {"Vzz_1e21_V_per_m2": -3.15, "asymmetry": 0.64, "Vzz_axis": "at 73° to the line to its nearest atom, an H", "isotope": "35Cl", "quadrupole_coupling_size_MHz": 6.23, "highest_NQR_line_MHz": 3.32}}}, "ground_state": {"method": "r²SCAN+rVV10", "program": "dft", "energy_above_hull_meV_per_atom": 171, "magnetic_order": "none"}, "notes_on_the_results": {"notes": ["By Löwdin's projections, Cl's p orbital along the axis of Vzz holds 1.94 electrons, and the two across it 1.87 each on average. These counts move charge from anions to cations, so they compare only between sites with like neighbours, and to about 0.03 electron. In our tests an imbalance of under 0.2 electron followed the gradient poorly.", "The remaining notes are on the crystal's structure and ground state.", "Its volume ends 6% smaller than in the measured structure from which it began. The calculation leaves out thermal and zero-point expansion.", "In our tests on crystals of molecules, so narrow a gap in r²SCAN+rVV10 was typically 25 to 40% narrower than HSE06's, which may itself be too narrow."]}, "run_times": {"this_property": ["r²SCAN+rVV10 single point with electric field gradients (66 atoms, 60 k-points): 26 s on 16 vCPUs (Intel Xeon).", "r²SCAN+rVV10 single point (66 atoms, 60 k-points): 66 s on 16 vCPUs (Intel Xeon).", "Together these used 25 vCPU-minutes."]}}